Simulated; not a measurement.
{"formula": "Cs2Se", "space_group": "Pnma", "property": "large polarons", "method": {"name": "r²SCAN+rVV10, by Fröhlich's model and Feynman's solution of it, from the band masses, the Born charges and the vibrations at Γ, with the response to a field in r²SCAN", "program": "dft", "known_error": "In our tests on six simple semiconductors and halides, the electrons' coupling lay within 20% of the value that follows from measurements in five (listed by Devreese, arXiv:cond-mat/0004497) and was half of it in CuCl (whose measured phonon we took from memory), and holes, edges of d or f bands and compounds of Pb, Bi or Po weren't tested."}, "notes": ["Spin–orbit coupling is left out. Where an edge is made of the levels of Se, other than s levels, it can change that carrier's mass severalfold, and the other values change with the mass.", "Masses are in electron masses, at the polar phonons' energy from each band edge, and α is the Fröhlich coupling. The model leaves out short-range forces, which can trap a carrier whatever its α.", "Here k is in the reciprocal vectors of the cell that is given.", "The remaining notes are on the crystal's structure and ground state.", "The gap in r²SCAN+rVV10 is typically 20 to 30% too narrow, by our tests."], "values": {"electron_frohlich_coupling": 2.4, "electron_polaron_binding_meV": 37, "electron_polaron_mass_m_e": 0.48, "hole_frohlich_coupling": null, "hole_polaron_binding_meV": null, "hole_polaron_mass_m_e": null, "mean_longitudinal_polar_phonon_meV": 15}, "structure": {"cell": {"a": 8.61, "b": 5.528, "c": 10.777}, "sites": [["Cs", "4c", 0.0292, 0.25, 0.1806], ["Cs", "4c", 0.1535, 0.25, 0.5729], ["Se", "4c", 0.2411, 0.25, 0.8893]], "relaxed_in": "r²SCAN+rVV10", "starting_structure": "a calculated one from the Materials Project"}, "ground_state": {"method": "r²SCAN+rVV10", "program": "dft", "energy_above_hull_meV_per_atom": 0, "magnetic_order": "none"}, "notes_on_the_results": {"notes": ["ε∞ is 3.85 and ε₀ is 8.65, and 1/ε∞ − 1/ε₀, as a mean over directions, is 0.144. The longitudinal polar modes that screen most lie between 11 and 17 meV.", "Electrons, at Γ: the conductivity mass is 0.30, and α uses ⟨√m⟩² = 0.30. Summed over the polar modes, α is 2.40, and with a mean phonon of 15 meV the length √(ħ/2mω) is 29.4 Å. The polaron is bound by 36.8 meV, and its mass is 0.48.", "Holes, at a point near k = (0, 0.43, 0): the conductivity mass is 1.8, and α uses ⟨√m⟩² = 1.8. Summed over the polar modes, α is 5.94, and with a mean phonon of 15 meV the length √(ħ/2mω) is 11.9 Å. The polaron is bound by 98.2 meV, and its mass is 13. The polaron's binding and mass are unsure, since so strongly coupled a carrier may well trap itself and hop, which a large polaron's model doesn't describe. None of these numbers for the holes counts as a value, since in r²SCAN+rVV10 another valley at Γ, or a flat stretch of the band, lies within 0.05 eV of their edge, and the model leaves that out."]}, "run_times": {"this_property": ["r²SCAN+rVV10 finite-difference Γ-point phonons with their ground state (12 atoms, 36 k-points): 6 s on one H100 GPU.", "r²SCAN DFPT permittivity and Born charges with their ground state (12 atoms, 36 k-points, further k-points of its own for the field's response): 1.9 min on 4 vCPUs (Intel Xeon Platinum 8488C).", "r²SCAN+rVV10 single point with band energies, 2 runs (12 atoms, 24 k-points): 13 s (bands at 56 k-points) and 20 s (bands at 98 k-points) on 16 vCPUs (Intel Xeon).", "r²SCAN+rVV10 single point with band energies, 2 runs (12 atoms, 24 k-points, bands at 4 k-points): 11 to 20 s each on 4 vCPUs (Intel Xeon).", "Together these used 19 vCPU-minutes and 6 s of an H100."]}}